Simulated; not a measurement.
{"formula": "Sn6TaOF15", "space_group": "Cc", "property": "Mössbauer parameters", "of": {"nucleus": "119Sn"}, "method": {"name": "r²SCAN", "program": "dft", "known_error": "In our tests its isomer shifts missed 27 measured ones by 0.12 mm/s on average, and its splittings were typically a quarter off, and too large for tin(II)."}, "notes": ["The parameters are for atoms at rest. Velocities are for the γ ray of 23.87 keV. The splitting has the sign of eQVzz, for the excited level's tabulated quadrupole moment Q of −132 mb (Stone, IAEA, INDC(NDS)-0833, 2021). A site's number counts its element's sites in the structure's order.", "The isomer shift is against CaSnO₃ or SnO₂, from the density at the nucleus by a straight line that is fitted to the measured shifts of 27 sites. How well it ranks similar crystals hasn't been tested.", "Spin–orbit coupling is left out, which can move the gradients at and beside Sn and Ta. In our tests it moved some heavy elements' by next to nothing, and Bi's in Bi₂Se₃ by over half.", "The remaining notes are on the crystal's structure and ground state.", "In a wide-gap oxide of Ti, V, Nb, Ta, Mo or W, the gap in r²SCAN is typically 0 to 15% below the measured edge of absorption, by our tests."], "structure": {"cell": {"a": 18.861, "b": 8.009, "c": 10.88, "beta": 91.55}, "sites": [["Sn", "4a", 0, 0.0783, 0], ["Sn", "4a", 0.0602, 0.4172, 0.3469], ["Sn", "4a", 0.1297, 0.1861, 0.7277], ["Sn", "4a", 0.2817, 0.1798, 0.3982], ["Sn", "4a", 0.3563, 0.4077, 0.7776], ["Sn", "4a", 0.4143, 0.0757, 0.1255], ["Ta", "4a", 0.1992, 0.33, 0.0463], ["O", "4a", 0.1434, 0.3506, 0.9086], ["F", "4a", 0.0393, 0.3512, 0.7493], ["F", "4a", 0.0556, 0.1295, 0.5712], ["F", "4a", 0.0709, 0.0278, 0.8365], ["F", "4a", 0.149, 0.4971, 0.6338], ["F", "4a", 0.1433, 0.1655, 0.1283], ["F", "4a", 0.2629, 0.3235, 0.2031], ["F", "4a", 0.2591, 0.1565, -0.0154], ["F", "4a", 0.2689, 0.5054, 0.4999], ["F", "4a", 0.3402, 0.0226, 0.2904], ["F", "4a", 0.3567, 0.1315, 0.5491], ["F", "4a", 0.3672, 0.3497, 0.3619], ["F", "4a", 0.4248, 0.4954, 0.1531], ["F", "4a", 0.444, 0.3808, 0.9035], ["F", "4a", 0.4649, 0.1217, 0.7244], ["F", "4a", 0.4924, 0.0078, 0.4772]], "relaxed_in": "r²SCAN", "starting_structure": "a guess, made by putting other elements into another crystal's structure, and relaxing or resizing it with learned potentials"}, "values": {"sites": {"Sn1": {"isomer_shift_mm_per_s": 3.77, "quadrupole_splitting_mm_per_s": 1.57, "Vzz_1e21_V_per_m2": -18.8, "asymmetry": 0.17, "Vzz_axis": "at 36° to its shortest bond (to F)"}, "Sn2": {"isomer_shift_mm_per_s": 3.59, "quadrupole_splitting_mm_per_s": 1.74, "Vzz_1e21_V_per_m2": -20.9, "asymmetry": 0.16, "Vzz_axis": "at 40° to its shortest bond (to F)"}, "Sn3": {"isomer_shift_mm_per_s": 3.47, "quadrupole_splitting_mm_per_s": 1.7, "Vzz_1e21_V_per_m2": -20.4, "asymmetry": 0.22, "Vzz_axis": "at 41° to its shortest bond (to F)"}, "Sn4": {"isomer_shift_mm_per_s": 3.47, "quadrupole_splitting_mm_per_s": 1.96, "Vzz_1e21_V_per_m2": -23.5, "asymmetry": 0.2, "Vzz_axis": "at 39° to its shortest bond (to F)"}, "Sn5": {"isomer_shift_mm_per_s": 3.51, "quadrupole_splitting_mm_per_s": 2.11, "Vzz_1e21_V_per_m2": -24.8, "asymmetry": 0.38, "Vzz_axis": "at 42° to its shortest bond (to F)"}, "Sn6": {"isomer_shift_mm_per_s": 3.78, "quadrupole_splitting_mm_per_s": 1.57, "Vzz_1e21_V_per_m2": -19.0, "asymmetry": 0.05, "Vzz_axis": "at 32° to its shortest bond (to F)"}}, "mean_isomer_shift_mm_per_s": 3.6}, "ground_state": {"method": "r²SCAN", "program": "dft", "energy_above_hull_meV_per_atom": 0, "magnetic_order": "none"}, "notes_on_the_results": {"notes": ["By Löwdin's projections, Sn2's valence shell holds 1.80 s and 1.09 p electrons, of which the p orbital along the axis of Vzz holds 0.50 electrons, and the two across it 0.29 each on average; Sn4's valence shell holds 1.77 s and 1.11 p electrons, of which the p orbital along the axis of Vzz holds 0.53 electrons, and the two across it 0.29 each on average; Sn5's valence shell holds 1.79 s and 1.07 p electrons, of which the p orbital along the axis of Vzz holds 0.52 electrons, and the two across it 0.27 each on average. These counts move charge from anions to cations, so they compare only between sites with like neighbours, and to about 0.03 electron. In our tests such counts followed large changes of a gradient, but not always those of about 10%. In a few test crystals an s electron was worth about +3.6 mm/s of shift, and a p electron −0.4."]}, "run_times": {"this_property": ["r²SCAN single point with electric field gradients (46 atoms, 50 k-points): 46 s on 16 vCPUs (AMD EPYC).", "r²SCAN single point (46 atoms, 50 k-points): 77 s on 16 vCPUs (AMD EPYC).", "Together these used 33 vCPU-minutes."]}}